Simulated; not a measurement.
{"material": "ZrCuGa", "space_group": "P6_3/mmc (194)", "method": "Plane-wave PAW DFT in our DFT code, on a perfect, fully ordered crystal, which may really be disordered, or stable only at another pressure or temperature. The main method, r²SCAN, relaxed it at 0 K within its space group, and searched its primitive cell for a lower electronic or magnetic state. Its Fermi surface is in r²SCAN, PBEsol, LAK (the meta-GGA of Lebeda, Aschebrock and Kümmel), HSE06 and r²SCAN with spin–orbit coupling, all from that structure and any moments, with no further search. Spin–orbit coupling is left out unless it's named. The interpolated bands were cut into sheets at a row of energies, for a thermal mean at 295 K, and Chambers's formula was summed over the electrons' semiclassical orbits on them, without magnetic breakdown. Except in any section on phonons, the scattering isn't calculated. Every state is assumed to have either the same mean free path λ or the same relaxation time, whose size then cancels from the weak-field Hall coefficient. In r²SCAN, PBEsol, LAK and r²SCAN with spin–orbit coupling the sheets are the program's coarser ones, since the run with the usual ones failed. The Hall tensors for assumed scattering in r²SCAN, PBEsol, LAK and r²SCAN with spin–orbit coupling, at 295 K, and any bands' parts of them, come instead from further runs, in which our own code summed the weak-field limit of Chambers's formula over the sheets' triangles, with no orbits. Those sheets were cut at the usual accuracy, though in r²SCAN, PBEsol, LAK and r²SCAN with spin–orbit coupling without the program's optional refinement.", "definitions": "The Hall tensor R is that of E = (R B) × J, and is negative for electrons. Its mean is a third of its trace. The Hall density is 1/|eR|, from that mean, and counts the carriers only for a single round pocket. ρλ is the resistivity times an equal path, and its mean is that of the mean conductivity. The Hall mobility is the size of the mean R over the mean resistivity, so in an anisotropic metal it mixes directions. It's left out where the anisotropy is extreme, or puts it above the mobility for every choice of axes. The ballistic conductance is per area of the named plane. x lies along a, y in the plane of a and b, and z at right angles to both.", "tests": "Our tests, as shares of a Hall tensor's largest component (or of 0.5e-10 m³/C, if that is more), for assumed scattering: in the main method, finer meshes and sheets moved about 4,000 metals' tensors at 0 K by a median 0.3%, about one in 100 by over 10%, and the worst by 56%. Our own sum over the triangles stands in for the orbits where the usual sheets failed, where ρλ differs over tenfold between directions, or where the tensors at 0 and 295 K lie very far apart. In PBEsol, VASP with BoltzTraP2 repeated 131 cells of up to 8 atoms within a median 2.5% for equal paths and 5% for equal times, though a tenth were over about 20% off, and the worst 73%. The finer settings moved the mean transverse magnetoresistance at 100 T nm by a median 0.3% of itself and up to 20%, where it's over 0.001%. HSE06's k-mesh is twice as coarse as the others', and neither it nor the phonons' meshes were tested.", "lab_check": "Our Hall coefficients missed their lab check, which was fixed beforehand for equal paths. In 15 nonmagnetic compounds at room temperature, two of them silicides and none an aluminide, the main method's differed from the measured ones by a median 59%, with one sign wrong, and 5 of 14 elements' signs were wrong too. For equal times the compounds' differed by 57%, with no sign wrong. With the phonons' own scattering they differed by 39%, with no sign wrong, in the 14 that gave a value. Most of the measurements are of films or were read off figures, and three doubtful ones were left out. Other studies of three of our worst misses, which we looked for only afterwards, differ from those used by up to tenfold and lie nearer to ours, so these figures may overstate our errors up to twofold.", "doubts": ["Some of these results are doubtful; see the notes after them."], "with_the_phonons'_scattering": {"method": "The linearised Boltzmann equation was solved at 295 K, at each functional's own 0 K lattice and without spin–orbit coupling, with harmonic phonons and their couplings from density-functional perturbation theory. It leaves out thermal expansion, anharmonicity, defects and all other scattering. The mean free path is ρλ over the resistivity, averaged over three axes.", "no_result": {"r²SCAN": "Its harmonic phonons have imaginary modes, of up to 17i meV, beside which the scattering has no converged value."}}, "Hall_coefficient_at_295_K_for_assumed_scattering_1e-10_m3_C": {"r²SCAN": {"equal_mean_free_paths": {"field along a": 0.729, "field along c": 4.67, "mean": 2.04}, "equal_relaxation_times": {"field along a": 0.309, "field along c": 5.81, "mean": 2.14}}, "PBEsol": {"equal_mean_free_paths": {"field along a": 0.687, "field along c": 4.61, "mean": 1.99}, "equal_relaxation_times": {"field along a": 0.329, "field along c": 5.87, "mean": 2.18}}, "LAK": {"equal_mean_free_paths": {"field along a": 0.823, "field along c": 4.64, "mean": 2.09}, "equal_relaxation_times": {"field along a": 0.332, "field along c": 5.69, "mean": 2.12}}, "HSE06": {"equal_mean_free_paths": {"field along a": 1.11, "field along c": 4.71, "mean": 2.31}, "equal_relaxation_times": {"field along a": -0.351, "field along c": 5.99, "mean": 1.76}}, "r²SCAN with spin–orbit coupling": {"equal_mean_free_paths": {"field along a": 0.734, "field along c": 4.62, "mean": 2.03}, "equal_relaxation_times": {"field along a": 0.263, "field along c": 5.87, "mean": 2.13}}}, "its_mean_for_equal_paths": {"sign": "All 5 methods with a value have it positive, though they share that assumption.", "range_across_methods_1e-10_m3_C": 0.32, "as_percent_of_their_mean_size": 15.0}, "from_that_mean": {"r²SCAN": {"sign": "as of holes", "Hall_density_1e22_per_cm3": 3.06, "Hall_density_per_atom": 0.503, "Hall_mobility_for_each_nm_of_path_cm2_V_s": 1.9}, "PBEsol": {"sign": "as of holes", "Hall_density_1e22_per_cm3": 3.13, "Hall_density_per_atom": 0.515, "Hall_mobility_for_each_nm_of_path_cm2_V_s": 1.89}, "LAK": {"sign": "as of holes", "Hall_density_1e22_per_cm3": 2.98, "Hall_density_per_atom": 0.491, "Hall_mobility_for_each_nm_of_path_cm2_V_s": 1.95}, "HSE06": {"sign": "as of holes", "Hall_density_1e22_per_cm3": 2.71, "Hall_density_per_atom": 0.445, "Hall_mobility_for_each_nm_of_path_cm2_V_s": 1.89}, "r²SCAN with spin–orbit coupling": {"sign": "as of holes", "Hall_density_1e22_per_cm3": 3.08, "Hall_density_per_atom": 0.506, "Hall_mobility_for_each_nm_of_path_cm2_V_s": 1.87}}, "by_band_in_r²SCAN_for_equal_paths": {"about": "The bands near the Fermi level, upwards in energy, but for those with next to no part. Two that a screw axis sticks together on a face of the zone count as one.", "bands": [{"percent_of_the_conductivity": 58.7, "part_of_the_mean_Hall_coefficient_1e-10_m3_C": 2.95}, {"percent_of_the_conductivity": 41.3, "part_of_the_mean_Hall_coefficient_1e-10_m3_C": -0.908}]}, "magnetoresistance": {"about": "The rise of the resistivity in a field, in % and to no finer than 0.001, for equal paths. It depends only on the field times the path. A mean is over fields and currents along x, y and z. These values have no lab check.", "transverse_mean": {"r²SCAN": {"100 T nm": 1.8, "1000 T nm": 36.0}, "PBEsol": {"100 T nm": 1.8, "1000 T nm": 35.0}, "LAK": {"100 T nm": 1.8, "1000 T nm": 37.0}, "HSE06": {"100 T nm": 1.4, "1000 T nm": 39.0}, "r²SCAN with spin–orbit coupling": {"100 T nm": 2.2, "1000 T nm": 42.0}}, "longitudinal_mean": {"r²SCAN": {"100 T nm": 1.1, "1000 T nm": 18.0}, "PBEsol": {"100 T nm": 1.1, "1000 T nm": 18.0}, "LAK": {"100 T nm": 1.1, "1000 T nm": 18.0}, "HSE06": {"100 T nm": 0.73, "1000 T nm": 17.0}, "r²SCAN with spin–orbit coupling": {"100 T nm": 1.0, "1000 T nm": 17.0}}, "in_r²SCAN_at_100_T_nm": {"field along x": {"current along x": 1.4, "current along y": 3.0, "current along z": 1.1}, "field along y": {"current along x": 3.0, "current along y": 1.4, "current along z": 1.1}, "field along z": {"current along x": 1.2, "current along y": 1.2, "current along z": 0.42}}}, "Fermi_surface": {"r²SCAN": {"rho_lambda_1e-16_ohm_m2": {"along a": 12.0, "along c": 8.89, "mean": 10.7}, "mean_speed_1e5_m_s": 4.45, "ballistic_conductance_1e15_S_m2": {"(0001)": 0.713, "(10-10)": 0.622, "(11-20)": 0.639, "(10-11)": 0.698}}, "PBEsol": {"rho_lambda_1e-16_ohm_m2": {"along a": 12.0, "along c": 8.48, "mean": 10.6}, "mean_speed_1e5_m_s": 4.02, "ballistic_conductance_1e15_S_m2": {"(0001)": 0.745, "(10-10)": 0.625, "(11-20)": 0.639, "(10-11)": 0.709}}, "LAK": {"rho_lambda_1e-16_ohm_m2": {"along a": 11.9, "along c": 8.96, "mean": 10.7}, "mean_speed_1e5_m_s": 4.58, "ballistic_conductance_1e15_S_m2": {"(0001)": 0.711, "(10-10)": 0.624, "(11-20)": 0.643, "(10-11)": 0.696}}, "HSE06": {"rho_lambda_1e-16_ohm_m2": {"along a": 13.4, "along c": 10.4, "mean": 12.2}, "mean_speed_1e5_m_s": 5.11, "ballistic_conductance_1e15_S_m2": {"(0001)": 0.611, "(10-10)": 0.552, "(11-20)": 0.565, "(10-11)": 0.613}}, "r²SCAN with spin–orbit coupling": {"rho_lambda_1e-16_ohm_m2": {"along a": 12.1, "along c": 9.06, "mean": 10.9}, "mean_speed_1e5_m_s": 4.43, "ballistic_conductance_1e15_S_m2": {"(0001)": 0.701, "(10-10)": 0.616, "(11-20)": 0.632, "(10-11)": 0.689}}}, "at_0_K": {"Hall_coefficient_1e-10_m3_C": {"r²SCAN": {"equal_mean_free_paths": {"field along a": 1.05, "field along c": 4.7, "mean": 2.27}, "equal_relaxation_times": {"field along a": 0.406, "field along c": 5.74, "mean": 2.18}}}, "largest_change_of_a_component_with_finer_meshes_and_sheets_in_r²SCAN": {"equal_mean_free_paths": {"1e-10_m3_C": 0.008, "percent_of_the_largest_component": 0.2}, "equal_relaxation_times": {"1e-10_m3_C": 0.011, "percent_of_the_largest_component": 0.2}}}, "copper_calculated_likewise": {"Hall_coefficient_at_295_K_1e-10_m3_C": {"with_the_phonons'_scattering": {"r²SCAN": -0.399, "PBEsol": -0.389, "RPBE": -0.477}, "equal_mean_free_paths": {"r²SCAN": -0.357, "PBEsol": -0.358, "LAK": -0.35, "HSE06": -0.375}, "equal_relaxation_times": {"r²SCAN": -0.452, "PBEsol": -0.453, "LAK": -0.444, "HSE06": -0.472}}, "transverse_magnetoresistance_at_100_T_nm_percent": {"r²SCAN": 0.027, "PBEsol": 0.027, "LAK": 0.027, "HSE06": 0.028}}, "structure_in_r²SCAN": {"conventional_cell": {"lengths_A": [4.2015, 4.2015, 6.4605], "angles_deg": [90.0, 90.0, 120.0]}, "primitive_vectors_A": [[4.2015, 0.0, 0.0], [-2.1008, 3.6386, 0.0], [0.0, 0.0, 6.4605]], "fractional_sites": [["Zr", 0.0, 0.0, 0.0], ["Zr", 0.0, 0.0, 0.5], ["Cu", 0.3333, 0.6667, 0.25], ["Cu", 0.6667, 0.3333, 0.75], ["Ga", 0.3333, 0.6667, 0.75], ["Ga", 0.6667, 0.3333, 0.25]]}, "notes_on_the_results": {"doubts": ["In HSE06 the program warned of a possible lower state, with a gap or unpaired spins, though true metals can get that warning too. None was searched for.", "Its lattice has imaginary harmonic phonons at 295 K in r²SCAN, of up to 17i meV. Whether the real crystal keeps this structure wasn't calculated."]}, "run_times": ["r²SCAN relaxation of the crystal, with a search for lower electronic states, in our DFT code (6 atoms): 60 s on 32 vCPUs (Intel Xeon).", "r²SCAN Fermi sheets at 295 K, with their orbits in a magnetic field, in our DFT code, in which at least one calculation stopped for want of memory: 15 s on 16 vCPUs (AMD EPYC).", "r²SCAN Fermi sheets at 295 K, with their orbits in a magnetic field, in our DFT code (6 atoms): 29 s on 16 vCPUs (AMD EPYC).", "r²SCAN Fermi sheets at 0 K, with their orbits in a magnetic field, in our DFT code, 2 runs (6 atoms): 20 to 49 s each on 16 vCPUs (AMD EPYC, Intel Xeon).", "PBEsol Fermi sheets at 295 K, with their orbits in a magnetic field, in our DFT code, in which at least one calculation stopped for want of memory: 17 s on 16 vCPUs (AMD EPYC).", "PBEsol Fermi sheets at 295 K, with their orbits in a magnetic field, in our DFT code (6 atoms): 42 s on 16 vCPUs (AMD EPYC).", "LAK Fermi sheets at 295 K, with their orbits in a magnetic field, in our DFT code, in which at least one calculation stopped for want of memory: 42 s on 16 vCPUs (Intel Xeon).", "LAK Fermi sheets at 295 K, with their orbits in a magnetic field, in our DFT code (6 atoms): 32 s on 16 vCPUs (AMD EPYC).", "HSE06 Fermi sheets at 295 K, with their orbits in a magnetic field, in our DFT code (6 atoms): 144 s on 16 vCPUs (Intel Xeon).", "r²SCAN with spin–orbit coupling Fermi sheets at 295 K, with their orbits in a magnetic field, in our DFT code, in which at least one calculation stopped for want of memory: 74 s on 16 vCPUs (AMD EPYC).", "r²SCAN with spin–orbit coupling Fermi sheets at 295 K, with their orbits in a magnetic field, in our DFT code (6 atoms): 56 s on 16 vCPUs (Intel Xeon).", "r²SCAN phonons and their Hall coefficient, in our DFT code (6 atoms): 1,023 s on 32 vCPUs (AMD EPYC).", "r²SCAN Fermi sheets at 295 K, for the sum over their triangles, in our DFT code (6 atoms): 12 s on 16 vCPUs (AMD EPYC).", "PBEsol Fermi sheets at 295 K, for the sum over their triangles, in our DFT code (6 atoms): 19 s on 16 vCPUs (Intel Xeon).", "LAK Fermi sheets at 295 K, for the sum over their triangles, in our DFT code (6 atoms): 23 s on 16 vCPUs (AMD EPYC).", "r²SCAN with spin–orbit coupling Fermi sheets at 295 K, for the sum over their triangles, in our DFT code (6 atoms): 67 s on 16 vCPUs (Intel Xeon)."]}